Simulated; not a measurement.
{"material": "amorphous Ge₃₆As₂₉Se₃₅", "family": "infrared chalcogenide glasses", "design": {"base": "Ge", "second": "Se", "second_percent": 35, "third": "As", "third_percent": 29, "fourth": null, "fourth_percent": 0}, "nominal_atomic_percent": {"As": 29.0, "Ge": 36.0, "Se": 35.0}, "method": "One cell of this glass, which learned potentials quenched from the melt and DFT then relaxed. One cell's values scatter about the glass's. The melts were cooled under a load, which was chosen to bring six trial glasses near their measured densities. So fast a quench leaves more disorder than a real glass has, and the composition may really crystallise or unmix. VASP then calculated the cells in r²SCAN+rVV10 at one k-point, without spin. A cell counts as relaxed if no force is over 0.15 eV/Å. A learned potential proposes how the ions follow a strain or a field, and directions in which it slides are pinned. That can leave one cell's modulus a fifth too high. The moduli are Voigt's averages, an upper bound. Neighbours are counted within 0.4 Å of the sum of their covalent radii but not across four-membered rings, and their means are over the atoms. The mean bond length averages each kind of bond's median. The formation energy is from the elements' crystals and molecules, whose runs had their own cutoff and k-meshes, with no correction. The electrons' responses are plain r²SCAN's. The spectrum is of independent electrons on a finer mesh, with the empty bands raised by HSE06's shift. Tauc's line is fitted where α is 100,000 to 400,000 per cm. The index is at 1550 nm, from that spectrum alone. The index leaves out the defects' absorption, below the Tauc gap or under 0.25 eV in r²SCAN. A nearly gapless cell's index can be a fifth from the others'.", "check_against_measurements": {"summary": "Against measurements on chalcogenide films and glasses, this method's mean error, and its root-mean-square error in a change, were: density 3% low and 4% (32 cases, and 1 with no value); Young's modulus 14% low and 20% (32 cases); index 7% high and 11% (18 cases); dielectric constant κ 4% high and 24% (8 cases, and 2 with no value); Tauc gap 22% low and 29% (27 cases). Over amorphous materials of all sorts, they were 1% high and 2% for 50 bond lengths, and 1% high and 13% for 53 coordination numbers. Between like materials the Tauc gap did no better than predicting no change. There were too few cases to judge dielectric constant κ. No formation energy or thermal conductivity was compared.", "properties": {"density": {"bar": "met", "least_change_taken_as_resolved": "10%"}, "Young's modulus": {"bar": "missed, with an error in a change of 20%, against a bar of 13% and 44% for predicting no change", "least_change_taken_as_resolved": "22%"}, "refractive index": {"bar": "missed, with an error in a change of 11%, against a bar of 3.5% and 22% for predicting no change", "least_change_taken_as_resolved": "13%"}, "mean bond length": {"bar": "missed, with an error in a change of 2.7% among films, against a bar of 2% and 22% for predicting no change", "least_change_taken_as_resolved": "4%"}, "mean coordination number": {"bar": "missed, with an error in a change of 13% (15% among films), against a bar of 10% and 69% for predicting no change", "least_change_taken_as_resolved": "17%"}}, "failed": {"Tauc gap, between like materials": "an error in a change of 29%, against a bar of 9% and 24% for predicting no change"}}, "atoms_in_the_cell": {"As": 30, "Ge": 37, "Se": 36}, "density_g_per_cm3": 4.664, "youngs_modulus_gpa": 28.842, "mean_coordination": 2.99, "mean_bond_length_angstrom": 2.461, "formation_energy_ev_per_atom": -0.036, "bulk_modulus_gpa": 21.969, "shear_modulus_gpa": 11.256, "failures": [], "structure_from_the_learned_potential": {"cubic_cell_side_angstrom": 14.017, "positions_angstrom": {"As": [[8.917, 12.396, 1.338], [2.755, 4.633, 10.692], [1.378, 13.487, 10.676], [4.86, 13.088, 1.62], [8.452, 6.544, 5.102], [12.603, 7.455, 8.758], [12.409, 2.057, 10.21], [12.944, 13.623, 10.082], [12.1, 5.226, 7.884], [1.707, 11.067, 1.579], [8.324, 1.566, 9.824], [7.33, 0.514, 12.93], [2.554, 9.082, 12.497], [3.679, 10.209, 0.349], [2.652, 1.156, 9.435], [6.108, 1.137, 0.965], [6.527, 9.335, 0.644], [0.157, 10.339, 13.793], [9.936, 11.354, 3.358], [4.824, 0.15, 10.309], [5.47, 10.646, 10.823], [4.151, 12.377, 13.344], [4.149, 5.114, 12.679], [6.302, 2.045, 11.21], [13.585, 2.641, 12.258], [8.552, 5.82, 2.714], [10.545, 7.94, 5.023], [1.02, 6.338, 10.76], [7.763, 0.331, 4.616], [9.649, 12.918, 5.252]], "Ge": [[10.754, 9.376, 10.714], [10.755, 9.209, 0.367], [3.74, 5.317, 8.475], [6.667, 10.678, 4.344], [12.115, 11.305, 0.666], [5.499, 6.622, 11.24], [9.876, 5.414, 8.917], [1.331, 4.745, 7.094], [2.25, 6.724, 12.913], [11.981, 5.954, 5.515], [5.779, 10.886, 8.269], [13.166, 11.149, 7.916], [6.74, 11.452, 1.904], [3.586, 8.829, 5.574], [8.142, 0.501, 2.229], [9.79, 3.859, 3.413], [2.546, 7.508, 9.109], [8.896, 2.385, 13.415], [7.207, 9.648, 12.251], [1.957, 13.709, 13.163], [3.816, 13.112, 6.65], [1.776, 1.807, 5.328], [13.631, 0.528, 13.65], [10.134, 2.581, 11.22], [1.869, 2.473, 11.36], [6.914, 3.907, 2.012], [10.815, 8.485, 7.417], [4.059, 2.101, 6.362], [6.603, 8.252, 4.875], [3.801, 3.741, 3.522], [8.632, 3.369, 8.191], [2.215, 11.159, 10.367], [8.762, 2.462, 5.229], [0.584, 8.054, 7.407], [1.748, 0.54, 2.358], [4.17, 8.633, 10.72], [0.019, 8.311, 1.222]], "Se": [[11.893, 7.915, 2.081], [10.813, 10.847, 7.754], [7.043, 3.591, 6.448], [9.174, 10.902, 11.96], [8.025, 11.379, 6.198], [0.371, 6.538, 5.41], [4.699, 7.751, 3.606], [1.388, 9.15, 2.988], [13.946, 10.243, 9.981], [5.012, 1.794, 4.071], [5.563, 8.229, 7.036], [0.772, 6.123, 0.629], [11.46, 7.926, 12.564], [13.391, 1.012, 1.881], [4.38, 11.274, 4.837], [0.156, 10.03, 6.116], [1.56, 3.053, 3.137], [4.72, 4.935, 1.732], [11.727, 13.137, 13.156], [5.915, 13.594, 8.234], [9.037, 7.705, 8.873], [3.206, 11.091, 8.042], [8.686, 8.63, 1.435], [10.01, 2.02, 1.641], [0.073, 2.732, 6.677], [3.1, 1.827, 13.28], [7.614, 7.284, 12.05], [7.75, 4.415, 13.734], [10.379, 2.244, 6.959], [1.224, 13.629, 4.618], [6.056, 5.367, 9.31], [10.357, 4.967, 11.194], [3.626, 4.66, 5.804], [13.445, 13.495, 7.728], [12.098, 4.216, 3.87], [12.216, 11.948, 2.941]]}}, "structure_relaxed_by_dft": {"cubic_cell_side_angstrom": 14.043, "positions_angstrom": {"As": [[8.862, 12.419, 1.377], [2.824, 4.624, 10.706], [1.258, 13.498, 10.807], [4.816, 13.142, 1.61], [8.51, 6.525, 5.116], [12.67, 7.467, 8.756], [12.371, 2.011, 10.193], [12.881, 13.581, 10.122], [12.155, 5.229, 7.932], [1.749, 11.049, 1.578], [8.244, 1.587, 9.826], [7.293, 0.508, 12.945], [2.498, 9.084, 12.448], [3.696, 10.214, 0.227], [2.525, 1.062, 9.456], [6.076, 1.175, 0.963], [6.475, 9.346, 0.698], [0.151, 10.368, 13.813], [9.918, 11.389, 3.371], [4.755, 0.156, 10.359], [5.458, 10.642, 10.913], [4.1, 12.454, 13.353], [4.142, 5.074, 12.688], [6.253, 2.093, 11.271], [13.564, 2.675, 12.211], [8.71, 5.899, 2.682], [10.61, 7.908, 5.052], [1.066, 6.313, 10.784], [7.749, 0.343, 4.639], [9.674, 12.994, 5.249]], "Ge": [[10.784, 9.385, 10.689], [10.698, 9.288, 0.281], [3.987, 5.13, 8.465], [6.713, 10.727, 4.405], [12.114, 11.349, 0.627], [5.539, 6.652, 11.351], [9.901, 5.425, 8.955], [1.354, 4.767, 7.052], [2.278, 6.733, 12.956], [12.033, 5.913, 5.551], [5.83, 10.896, 8.371], [13.236, 11.155, 7.938], [6.679, 11.477, 1.945], [3.656, 8.853, 5.663], [8.09, 0.499, 2.253], [9.828, 3.86, 3.4], [2.634, 7.323, 9.052], [8.908, 2.36, 13.44], [7.208, 9.677, 12.332], [1.846, 13.744, 13.36], [3.794, 13.109, 6.762], [1.839, 1.805, 5.233], [13.54, 0.59, 13.658], [10.123, 2.526, 11.234], [1.865, 2.48, 11.358], [7.031, 3.954, 2.063], [10.853, 8.49, 7.433], [4.078, 2.329, 6.349], [6.69, 8.273, 4.937], [3.834, 3.74, 3.375], [8.601, 3.418, 8.222], [2.196, 11.215, 10.443], [8.757, 2.499, 5.227], [0.646, 8.057, 7.402], [1.626, 0.502, 2.233], [4.155, 8.602, 10.689], [14.014, 8.327, 1.202]], "Se": [[11.853, 7.932, 1.994], [10.885, 10.87, 7.659], [7.029, 3.656, 6.456], [9.226, 10.871, 12.077], [8.041, 11.519, 6.269], [0.382, 6.559, 5.377], [4.757, 7.806, 3.678], [1.424, 9.099, 2.93], [14.012, 10.202, 9.984], [5.127, 1.904, 4.094], [5.64, 8.217, 7.104], [0.72, 6.136, 0.588], [11.449, 7.943, 12.529], [13.3, 1.12, 1.866], [4.414, 11.299, 4.942], [0.279, 10.084, 6.144], [1.61, 2.992, 2.977], [4.865, 5.055, 1.761], [11.671, 13.193, 13.128], [5.895, 13.67, 8.296], [9.083, 7.742, 8.946], [3.231, 11.059, 8.142], [8.679, 8.675, 1.444], [10.014, 1.954, 1.658], [0.124, 2.747, 6.586], [3.011, 1.842, 13.34], [7.636, 7.322, 12.211], [7.865, 4.427, 13.767], [10.364, 2.284, 6.995], [1.323, 13.635, 4.523], [6.183, 5.319, 9.491], [10.427, 4.915, 11.218], [3.574, 4.711, 5.593], [13.436, 13.509, 7.768], [12.147, 4.158, 3.906], [12.207, 11.964, 2.919]]}}, "run_times": ["melt and quench on a learned NEP in LAMMPS, and an anneal on PET-MAD-S 1.6, 6 runs (97 to 103 atoms): 1,041 to 1,519 s each on 4 vCPUs (AMD EPYC).", "r²SCAN+rVV10 relaxation in VASP, 6 runs (97 to 103 atoms): 498 to 1,416 s each on 16 vCPUs (AMD EPYC, Intel Xeon).", "r²SCAN response to a field in VASP, 3 runs (97 to 103 atoms): 2,413 to 2,720 s each on 16 vCPUs (AMD EPYC).", "r²SCAN+rVV10 force constants in VASP, 3 runs (97 to 103 atoms): 401 to 650 s each on 16 vCPUs (AMD EPYC).", "r²SCAN+rVV10 elastic constants in VASP, 6 runs (97 to 103 atoms): 612 to 1,636 s each on 16 vCPUs (AMD EPYC, Intel Xeon).", "HSE06 levels in VASP, 4 runs (97 to 103 atoms): 112 to 246 s each on 16 vCPUs (AMD EPYC, Intel Xeon).", "r²SCAN optical spectrum in VASP, 4 runs (97 to 103 atoms): 347 to 657 s each on 16 vCPUs (AMD EPYC, Intel Xeon).", "r²SCAN response to a field in VASP, with no result: 128 s on 16 vCPUs (AMD EPYC)."]}